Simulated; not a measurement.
{"formula": "Ni3VSe4", "space_group": "P-43m", "property": "magnetic ground state among collinear orders", "method": {"name": "r²SCAN", "program": "dft", "known_error": "On metals of V to Ni other than oxides and halides in our tests, it told rightly whether a magnet has a net moment or is an antiferromagnet in 82 of 96, made strong magnets' net moments 14% too large on average, and gave moments to 13 of 22 that have no magnetic order. Its competing phases and elements may have used any of our builds. Put on one zero, their energies agreed within 0.13 meV per atom in nine of ten, but about one magnetic run in fifty ended in another state."}, "notes": ["The moments are spins alone, and a site's is that within a sphere whose radius is about 0.4 of its atom's shortest bond.", "Moments that are too large can reverse the polarisation's sign, as they do in iron.", "In our tests r²SCAN made most magnetic metals' net moments too large, a few by over half. A weak moment can be several times too large, and even a large one may not be real.", "Without a U, r²SCAN can turn an insulating sulfide or selenide with moments into a metal, as r²SCAN did GaV₄S₈ in our tests, though most such metals had no gap in HSE06 either."], "caution": "Some of these results are doubtful; see the notes after them.", "structure": {"cell": {"a": 5.433}, "sites": [["Ni", "3c", 0, 0.5, 0.5], ["V", "1b", 0.5, 0.5, 0.5], ["Se", "4e", 0.251, 0.251, 0.251]], "relaxed_in": "r²SCAN", "starting_structure": "a calculated one from the Open Quantum Materials Database"}, "values": {"magnetic_order": "ferromagnetic", "kind_of_order_is_decided_in_this_method": true, "net_moment_μB_per_formula_unit": 2.91, "magnetisation_T": 0.21, "site_moments_μB": {"Ni": 0.72, "V": 0.1, "Se": 0.08}, "spin_polarisation_at_fermi_level_percent": -64, "list_of_orders": [{"order": "parallel spins", "energy_meV_per_magnetic_atom": 0}, {"order": "spins opposed in 1/3 of the Ni–Ni pairs at 3.84 Å and 1/3 at 5.43 Å", "energy_meV_per_magnetic_atom": 18.8}, {"order": "spins opposed in half of the Ni–Ni pairs at 3.84 Å and 2/3 at 5.43 Å (0.5 μB on Ni)", "energy_meV_per_magnetic_atom": 38}, {"order": "spins opposed in 1/3 of the Ni–Ni pairs at 5.43 Å (0.7 μB on only 1/3 of the Ni)", "energy_meV_per_magnetic_atom": 43}]}, "ground_state": {"method": "r²SCAN", "program": "dft", "energy_above_hull_meV_per_atom": 9}, "notes_on_the_results": {"notes": ["By their coarse meshes of k-points, the list's energies can be several meV off.", "The polarisation is averaged over about 0.1 eV, and is negative since it favours the minority spin.", "This is the lowest state found from nine collinear starts. The list's distances and energies, per Ni, are from rougher runs with fewer k-points, on the structure relaxed from parallel spins. With the two compared states relaxed and with the full k-points, the best other state lies 17.0 meV per Ni higher. The list leaves out further states, from +48 up.", "It isn't a half-metal: the majority spin has a gap of 1.08 eV, but the Fermi level lies 0.15 eV below it."]}}